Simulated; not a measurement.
{"formula": "Li2Ca", "space_group": "Fd-3m", "property": "surface energy and work function", "of": {"face": "(1 1 1)", "termination": "half a plane of Li, with Ca at 0.64 Å beneath it as cut"}, "method": {"name": "r²SCAN on a slab", "program": "dft", "known_error": "In our r²SCAN tests, work functions were 0.2 eV too low on average and up to 0.7 (37 faces of 16 crystals), and five elements' mean surface energies within 21% of measurement; compounds' are untested."}, "notes": ["The surface stress is rough: in our test on one face of a metal, it went from 0.8 to 1.9 N/m with the mesh and the thickness.", "The cut leaves half of one plane on each side, and a face that ends in a whole plane can have very different values.", "The cut breaks 26.8 Li–Ca (3.65 Å), 8.9 Ca–Ca (3.81 Å) and 8.9 Li–Li (3.11 Å) bonds per nm², for the two new faces together.", "The slab is bare and stoichiometric. A learned potential (PET-OMat) chose its cut and starting positions, from which r²SCAN relaxed it. A reconstruction may have been missed, and no other thickness was tried."], "structure": {"origin_choice": 2, "cell": {"a": 8.808}, "sites": [["Li", "16c", 0, 0, 0], ["Ca", "8b", 0.375, 0.375, 0.375]], "relaxed_in": "r²SCAN", "starting_structure": "a measured one from the Crystallography Open Database", "slab": {"atoms": 36, "thickness_A": 15.3, "surface_cell": {"a": 6.23, "b": 10.79, "gamma": 90.0}}}, "values": {"surface_energy_J_per_m2": 0.62, "work_function_eV": 2.7, "tensile_surface_stress_averaged_over_directions_N_per_m": 0.4, "outer_atoms_move_out_from_slab_middle_A": {"Li": -0.1}}, "ground_state": {"method": "r²SCAN", "program": "dft", "energy_above_hull_meV_per_atom": 0, "magnetic_order": "none"}, "notes_on_the_results": {"notes": ["Another cut of this face gives 0.53 J/m², as the mean of its two sides.", "Another cut of this face gives 0.58 J/m², as the mean of its two sides."]}, "run_times": {"this_property": ["The learned potential PET-OMat, first guess at the structure, which DFT may not use (6 atoms): 7 s on 4 vCPUs (AMD EPYC).", "The learned potential PET-OMat, screening and relaxations of candidate slabs, 4 runs (at most 112 atoms): from 37 s (1 face) to 86 s (7 faces) on 16 vCPUs, summing to 3.5 min.", "r²SCAN relaxation in a fixed cell, 7 runs (cell with vacuum): from 14 s (18 atoms, 36 k-points, 3 steps) to 53 s (36 atoms, 24 k-points, 4 steps) on 16 vCPUs (AMD EPYC), summing to 4.3 min.", "r²SCAN single point, 9 runs: from 11 s (18 atoms, 81 k-points, cell with vacuum) to 59 s (36 atoms, 54 k-points, cell with vacuum) on 16 vCPUs, summing to 5.0 min.", "r²SCAN single point, 3 runs (6 atoms): from 24 s (1,053 k-points) to 27 s (1,323 k-points) on 4 vCPUs (AMD EPYC), summing to 76 s.", "Together these used 3.5 vCPU-hours.", "These runs were for 7 cuts of its faces together."]}}